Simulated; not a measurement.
{"formula": "CoRhGa2", "space_group": "P4/mmm", "property": "orbital make-up of the electronic states", "method": {"name": "r²SCAN, with Löwdin's projections of the states", "program": "our DFT code", "known_error": "In our tests on 61 crystals, our DFT code and VASP agreed within 0.05 eV on a centre and 1 point on a share nine times in ten, but another choice of orbitals often changes a share by 10 to 60% of itself, and typically moves a centre by 0.1 eV, or by 0.3 for an early metal's d and 0.7 for a metal's p."}, "notes": ["Our DFT code projects the states on free atoms' orbitals, made orthogonal by Löwdin's method, and our own script averages over energy, so counts and shares are approximate.", "A shell's centre is the mean energy of the middle 80% of its filled states, over all its element's atoms, and its marks are the means around their 10% and 90% points. Its count includes its share of the bonds, so a formally empty shell has one too.", "Energies are from the Fermi level, and states are counted down to −12 eV, or −17 for Ga 4s and Ga 4p. A shell may have gaps between its marks, so its centre is a mean and needn't be a level. Weight in a distant band can pull a mark far out, and the centre too.", "Densities of states are of both spins, and are converged to about 5%, except beside narrow peaks and in dips. Those at the Fermi level are averaged over about 0.1 eV, so beside a steep edge they take in its tail.", "The rest of the states lies in shells that aren't named, such as most elements' outer s, or in no orbital, as between the atoms. Most metals' empty p shells aren't projected on, so their neighbours' counts and shares take in part of that weight.", "The remaining notes are on the crystal's structure and ground state.", "r²SCAN puts the magnetic metals Cr, Fe and Co too low in energy beside many of their compounds, so one that has been made can seem unstable, most of all where that element is among its competing phases.", "r²SCAN can give a metal moments that are too large, or that the real one lacks, and can choose the wrong order."], "caution": "The crystal's structure or ground state is in some doubt; see the notes after the results.", "values": {"filled_shells": {"Co 3d": {"electrons_per_atom": 8.0, "centre_eV": -2.05, "lower_mark_eV": -4.1, "upper_mark_eV": -0.9}, "Rh 4d": {"electrons_per_atom": 8.4, "centre_eV": -3.03, "lower_mark_eV": -5.6, "upper_mark_eV": -1.3}, "Ga 4s": {"electrons_per_atom": 1.0, "centre_eV": -8.03, "lower_mark_eV": -10.7, "upper_mark_eV": -4.7}, "Ga 4p": {"electrons_per_atom": 2.2, "centre_eV": -4.71, "lower_mark_eV": -9.0, "upper_mark_eV": -1.5}}, "states_at_the_fermi_level_per_eV_per_atom": 0.34, "mean_states_per_eV_per_atom_in_ranges_from_the_fermi_level": {"−1.5 to 0 eV": 0.72, "−0.3 to 0 eV": 0.28, "0 to 0.3 eV": 0.3, "0 to 1.5 eV": 0.45}, "shares_at_the_fermi_level_percent": {"Rh 4d": 38, "Co 3d": 34, "Ga 4p": 20, "Ga 4s": 2, "the rest": 6}, "states_at_the_fermi_level_per_eV_per_atom_of_its_element": {"Co 3d": 0.47, "Rh 4d": 0.52, "Ga 4s": 0.015, "Ga 4p": 0.14}}, "structure": {"cell": {"a": 2.926, "c": 5.914}, "sites": [["Co", "1a", 0, 0, 0], ["Rh", "1b", 0, 0, 0.5], ["Ga", "2h", 0.5, 0.5, 0.2363]], "relaxed_in": "r²SCAN", "starting_structure": "a calculated one from the Alexandria database"}, "ground_state": {"method": "r²SCAN", "program": "our DFT code", "energy_above_hull_meV_per_atom": 7, "magnetic_order": "antiferromagnetic"}, "notes_on_the_results": {"notes": ["Within 1.5 eV of the Fermi level the density of states, per eV and atom and averaged over about 0.1 eV, is highest (1.49) at the lower end of that range. Within 1.5 eV of the Fermi level it is lowest (0.24) at −0.20 eV.", "The remaining notes are on the crystal's structure and ground state.", "Learned potentials relaxed some other structures of this formula and put them higher, and DFT didn't calculate them, so one may still be lower.", "In its magnetic order, a distortion strains the crystal by up to 0.5%, which is averaged out in the structure that is given."]}, "run_times": {"this_property": ["Our DFT code, r²SCAN single point with density of states (8 atoms, 432 k-points, 2,662-point k-mesh for the density of states, spin-polarised): 62 s on 16 vCPUs (AMD EPYC)."]}}